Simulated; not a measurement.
{"formula": "LuCo3B2", "space_group": "P6/mmm", "property": "relaxed structure and ground state", "method": {"name": "vdW-DF3-opt2", "program": "VASP 6.6.1", "in_general": "The crystal is relaxed with density functional theory in VASP, a plane-wave PAW code, using vdW-DF3-opt2, a nonlocal van der Waals functional, with spin. DFT starts from a learned potential's guess (PET-MAD or PET-OMat) where that lies near the starting structure, and from the starting structure too where the guess goes far. A few collinear magnetic orders are tried wherever a moment survives, and the relaxation keeps the starting symmetry unless such an order lowers it. All this is at 0 K, for perfectly ordered crystals, without zero-point energy, spin–orbit coupling or a Hubbard U. VASP gives the energies, forces and stresses, and our own optimiser moves the atoms and the cell, with the stress corrected for the finite cutoff."}, "structure": {"cell": {"a": 4.908, "c": 3.007}, "sites": [["Lu", "1a", 0, 0, 0], ["Co", "3g", 0.5, 0, 0.5], ["B", "2c", "1/3", "2/3", 0]], "relaxed_in": "vdW-DF3-opt2", "starting_structure": "a measured one from the Crystallography Open Database", "before_relaxation": {"space_group": "P6/mmm", "cell": {"a": 4.959, "c": 3.035}, "sites": [["Lu", "1a", 0, 0, 0], ["Co", "3g", 0.5, 0, 0.5], ["B", "2c", "1/3", "2/3", 0]]}}, "values": {"volume_Å3_per_atom": 10.46, "density_g_per_cm3": 9.88, "formation_energy_eV_per_atom": -0.553, "band_gap_eV": 0.0, "magnetic_order": "none"}, "measured": ["Measured at an unlisted temperature: a = 4.959 Å and c = 3.035 Å (Dopovidi Akademii Nauk Ukrains'koi RSR, Seriya A: Fiziko-Tekhnichni ta Matematichni Nauki, page 939, 1969; COD 1510620). The relaxed volume is 3.0% smaller."], "notes_on_the_results": {"notes": ["Relaxed LuCo₃B₂: space group P6/mmm, 6 atoms in the primitive cell, 10.46 Å³ per atom, 9.88 g/cm³", "Neighbours: Lu has 6 B at 2.83 Å, 12 Co at 2.88 Å and 2 Lu at 3.01 Å. Co has 4 B at 2.07 Å, 4 Co at 2.45 Å and 4 Lu at 2.88 Å. B has 6 Co at 2.07 Å and 3 Lu at 2.83 Å [BCo₆Lu₃ tricapped trigonal prism].", "Formation energy: −0.553 eV per atom, from hcp Lu (space group P6_3/mmc), ferromagnetic hcp Co (space group P6_3/mmc) and α-rhombohedral B (space group R-3m).", "Magnetism: no moments. No lower state came from starting with parallel or opposed spins.", "Band gap (vdW-DF3-opt2): none, so it is a metal. The density of states at the Fermi level, averaged over about 0.1 eV, is 0.52 per eV per atom."]}, "run_times": {"this_calculation": ["VASP, vdW-DF3-opt2 single point, 14 runs: from 25 s (6 atoms, 528 k-points, light settings) to 4.0 min (12 atoms, 288 k-points, spin-polarised, light settings) on 16 vCPUs, summing to 22 min.", "The learned potential PET-OMat, finite-difference Hessian to precondition DFT's relaxation, 2 runs (6 atoms): 8 to 14 s each on 4 vCPUs (Intel Xeon).", "VASP, vdW-DF3-opt2 relaxation, 2 runs (6 atoms): 2.5 min (360 k-points, 4 steps) and 3.0 min (832 k-points, 3 steps) on 16 vCPUs.", "VASP, vdW-DF3-opt2 single point with band energies (6 atoms, 832 k-points, bands at 180 k-points): 96 s on 16 vCPUs (AMD EPYC).", "Together these used 7.7 vCPU-hours."]}}